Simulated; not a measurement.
{"formula": "Li8N2Se", "space_group": "I4_1md", "property": "point defect", "of": {"defect": "C on N's site"}, "method": {"name": "HSE06 supercell at one k-point, with the atoms held where r²SCAN left them after a search in PBEsol, and corrected for its size", "program": "VASP 6.6.1, with our DFT code for the band gap and the permittivities, and pydefect 0.10.1 for the correction"}, "notes": ["Charges from +3 to −1 were calculated, in a supercell of 88 atoms whose images lie 9.9 Å apart. There, at one mean-value k-point, away from Γ, VASP relaxed 19 defect structures with PBEsol, and then, with r²SCAN, the best at each charge that the defect held. A relaxation stops, often at its first step in the second functional, once it is predicted to gain under 4 meV more in the first or 8 meV in the second, and that gain is counted. One that runs out of steps may have up to 50 meV left. The size correction (after Kumagai and Oba) uses a static permittivity of 18.5 to 18.6 by axis.", "Each charge's spin was chosen at a k-point that splits degenerate levels, and in PBEsol unless another came close there, so a higher one may be the true one. Only the nearest neighbours are listed, so longer bonds may be left out.", "The remaining notes are on the crystal's structure and ground state.", "The gap in r²SCAN is typically 20 to 30% too narrow, by our tests."], "caution": "Some of these results are doubtful; see the notes after them.", "structure": {"cell": {"a": 7.02, "c": 9.897}, "sites": [["Li", "4a", 0, 0, 0], ["Li", "4a", 0, 0, 0.4229], ["Li", "8b", 0, 0.1533, 0.1935], ["Li", "16c", 0.1881, 0.2353, 0.5584], ["N", "8b", 0, 0.2685, 0.3841], ["Se", "4a", 0, 0, 0.7349]], "relaxed_in": "r²SCAN", "starting_structure": "a calculated one from the Materials Project"}, "values": {"host_band_gap_eV": 3.0, "stable_charges": [3, 2, 0, -1], "transition_levels": [{"charges": "+3/+2", "above_valence_band_eV": 0.81, "below_conduction_band_eV": 2.19}, {"charges": "+2/0", "above_valence_band_eV": 1.31, "below_conduction_band_eV": 1.69}, {"charges": "0/-1", "above_valence_band_eV": 1.99, "below_conduction_band_eV": 1.01}]}, "ground_state": {"method": "r²SCAN", "program": "our DFT code", "energy_above_hull_meV_per_atom": 0, "magnetic_order": "none"}, "notes_on_the_results": {"notes": ["VASP then ran HSE06 on five of the defect's structures and on the perfect cell, with the atoms held. Those are the states that were stable in r²SCAN or might become so, and the hybrid hasn't tested any other charge. The valence-band top is the perfect cell's highest level, moved by r²SCAN's step from its k-point to the true top, and the gap of 3.0 eV is HSE06's by our DFT code.", "As the Fermi level rises through the gap, the defect's charge goes from +3 to +2, then 0, then −1. (+3/+2) lies 0.81 eV above the valence-band top and 2.19 eV below the conduction-band bottom. (+2/0) lies 1.31 eV above the valence-band top and 1.69 eV below the conduction-band bottom. It takes more than one electron at once (negative U), and there the charge +1 lies 0.57 eV higher. (0/−1) lies 1.99 eV above the valence-band top and 1.01 eV below the conduction-band bottom.", "Counting from the valence-band top, the study from r²SCAN's energies, in the same gap, has (+3/+2) at 0.93 eV; (+2/0) at 1.20 eV; (0/−1) at 2.13 eV.", "At a charge of −1, it has 9 Li at 1.98 to 2.16 Å, where N had 9 Li at 1.92 to 2.18 Å. At a charge of 0, with one unpaired electron and 59% of the atoms' spin on one C, it has 9 Li at 1.99 to 2.27 Å, where N had 9 Li at 1.92 to 2.18 Å. At a charge of +2, with one unpaired electron and 70% of the atoms' spin on one N and one C, it has 1 N at 1.26 Å and 5 Li at 1.95 to 2.25 Å, where N had 9 Li at 1.92 to 2.18 Å (of which 4 Li are now 2.26 to 3.04 Å away), and lies 0.4 Å off the site, and one N atom has moved 2.8 Å towards the defect's site. At a charge of +3, with two unpaired electrons and 47% of the atoms' spin on one C and one N, it has 1 N at 1.25 Å and 4 Li at 1.97 to 2.29 Å, where N had 9 Li at 1.92 to 2.18 Å (of which 5 Li are now 2.24 to 3.05 Å away), and lies 0.3 Å off the site, and one N atom has moved 2.8 Å towards the defect's site.", "At a charge of +2, HSE06 leaves a force of 0.9 eV/Å, net of any in the perfect cell, on an atom, so that state might gain up to some tenths of an eV by relaxing.", "HSE06 often makes so wide a gap too narrow, by a few tenths of an eV or, in the widest, by over 2 eV, so levels may lie further from one edge or both than is given, and one just inside the true gap may be missed."], "on_the_method": {"known_error": "Only two deep acceptors' levels were checked, which were 0.06 and 0.13 eV deeper than measured."}}, "run_times": {"this_property": ["Our DFT code, r²SCAN single point (22 atoms, 75 k-points): 10 s on 4 vCPUs (Intel Xeon).", "Our DFT code, HSE06 single point with band energies (22 atoms, 75 k-points, bands at 4 k-points): 1.8 min on 16 vCPUs (Intel Xeon).", "Our DFT code, r²SCAN single point with band energies (22 atoms, 75 k-points, bands at 4 k-points): 12 s on 4 vCPUs (Intel Xeon).", "Our DFT code, r²SCAN DFPT Γ-point phonons, permittivity and Born charges with their ground state (22 atoms, 75 k-points, further k-points of its own for the field's response): 41 s on 16 vCPUs (AMD EPYC).", "pydefect, finite-size charge corrections, 25 runs: 2 to 3 s each on 4 vCPUs, summing to 65 s.", "Its runs, timed or not, include those on the perfect crystal, and the semilocal search for the defect's structures."]}}